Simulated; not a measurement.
{"formula": "ZnMn2Se4", "space_group": "Fd-3m", "property": "surface energy and work function", "of": {"face": "(1 1 1)", "termination": "half a plane of Mn, with Zn at 0.77 Å beneath it as cut"}, "method": {"name": "r²SCAN on a slab", "program": "dft", "known_error": "In our r²SCAN tests on four faces of Fe and Ni, work functions were 0.25 to 1.0 eV too low, and Fe's mean surface energy matched measurement; other magnets' are untested."}, "notes": ["The slab was started in the crystal's magnetic order, and no other was tried at the face.", "The surface stress is rough: in our test on one face of a metal, it went from 0.8 to 1.9 N/m with the mesh and the thickness.", "The moments are sizes, for each element's outermost atoms, however deep those lie. Each is within a sphere whose radius is about 0.4 of its atom's shortest bond, so a change in that bond at the face changes the value by that alone.", "The cut leaves half of one plane on each side, and a face that ends in a whole plane can have very different values.", "The cut breaks 6.1 Mn–Se (2.58 Å) and 4.1 Zn–Se (2.45 Å) bonds per nm², for the two new faces together.", "The slab is bare and stoichiometric. A learned potential (PET-OMat) chose its cut and starting positions, from which r²SCAN relaxed it. A reconstruction may have been missed, and no other thickness was tried.", "The remaining notes are on the crystal's structure and ground state.", "Without a U, r²SCAN can turn an insulating sulfide or selenide with moments into a metal, as r²SCAN did GaV₄S₈ in our tests, though most such metals had no gap in HSE06 either.", "r²SCAN can give a metal moments that are too large, or that the real one lacks, and can choose the wrong order."], "caution": "Some of these results are doubtful; see the notes after them.", "structure": {"origin_choice": 2, "cell": {"a": 10.656}, "sites": [["Zn", "8a", 0.125, 0.125, 0.125], ["Mn", "16d", 0.5, 0.5, 0.5], ["Se", "32e", 0.2578, 0.2578, 0.2578]], "relaxed_in": "r²SCAN", "starting_structure": "a calculated one from the Materials Project", "slab": {"atoms": 56, "thickness_A": 12.3, "surface_cell": {"a": 7.53, "b": 13.05, "gamma": 90.0}}}, "values": {"surface_energy_J_per_m2": 0.53, "work_function_eV": 4.53, "tensile_surface_stress_averaged_over_directions_N_per_m": -0.3, "outer_atoms_move_out_from_slab_middle_A": {"Mn": -0.34}, "moment_within_spheres_of_topmost_atoms_μB": {"Mn": 4.21}, "their_moment_within_spheres_in_the_crystal_μB": {"Mn": 3.97}}, "ground_state": {"method": "r²SCAN", "program": "dft", "energy_above_hull_meV_per_atom": 33, "magnetic_order": "ferromagnetic"}, "notes_on_the_results": {"notes": ["Relaxing moves Zn atoms by up to 1.1 Å, so the values are of a face that has rearranged, and may no longer end as it was cut.", "Another cut of this face gives 0.57 J/m², as the mean of its two sides.", "The remaining notes are on the crystal's structure and ground state.", "The Mn ions lie on a symmetry axis and, by a rough count from the net moment, may have their d level partly filled, and no run started from a Jahn–Teller distortion that alternates from ion to ion. So r²SCAN could have missed a gap that needs such a distortion, or an order of the orbitals or charges."]}, "run_times": {"this_property": ["The learned potential PET-OMat, first guess at the structure, which DFT may not use (14 atoms): 8 s on 4 vCPUs (AMD EPYC).", "The learned potential PET-OMat, screening and relaxations of candidate slabs, 3 runs (at most 96 atoms): from 94 s (1 face) to 4.0 min (7 faces) on 16 vCPUs (AMD EPYC), summing to 7.5 min.", "r²SCAN relaxation in a fixed cell (28 atoms, 25 k-points, spin-polarised, cell with vacuum, 6 steps): 3.7 min on 4 vCPUs (Intel Xeon 6975P-C).", "r²SCAN relaxation in a fixed cell, 2 runs (56 atoms, 15 k-points, spin-polarised, cell with vacuum): 1.9 min (4 steps) and 2.2 min (5 steps) on 16 vCPUs (AMD EPYC).", "r²SCAN relaxation in a fixed cell (42 atoms, 20 k-points, spin-polarised, cell with vacuum, 4 steps): 7 s on one H100 GPU.", "r²SCAN single point, 3 runs (spin-polarised): from 2.5 min (14 atoms, 864 k-points) to 8.5 min (28 atoms, 64 k-points, cell with vacuum) on 4 vCPUs, summing to 14 min.", "r²SCAN single point, 3 runs (spin-polarised): from 2.2 min (56 atoms, 40 k-points, cell with vacuum) to 3.7 min (56 atoms, 32 k-points, cell with vacuum) on 16 vCPUs (AMD EPYC), summing to 8.9 min.", "r²SCAN single point, 2 runs (spin-polarised): 8 s (42 atoms, 48 k-points, cell with vacuum) and 11 s (28 atoms, 416 k-points) on one H100 GPU.", "r²SCAN relaxation in a fixed cell, 2 runs (spin-polarised, cell with vacuum): 56 s (28 atoms, 25 k-points, 6 steps) and 3.0 min (42 atoms, 20 k-points, 4 steps) on 16 vCPUs (AMD EPYC).", "r²SCAN single point, 3 runs (spin-polarised): from 46 s (14 atoms, 704 k-points) to 4.0 min (42 atoms, 48 k-points, cell with vacuum) on 16 vCPUs (AMD EPYC), summing to 5.8 min.", "Together these used 9.3 vCPU-hours and 27 s of an H100.", "These runs were for 6 cuts of its faces together."]}}